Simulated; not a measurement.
{"formula": "NpNi4Hg", "space_group": "F-43m", "property": "relaxed structure and formation energy", "method": {"name": "r²SCAN", "program": "dft", "known_error": "On compounds of Pa to Cm in our tests, with or without rVV10, it missed over 50 measured formation enthalpies by 0.07 to 0.08 eV per atom and 147 volumes by 2.2% on average. Its competing phases and elements may have used any of our builds."}, "notes": ["A learned potential took the relaxation's first steps, and DFT finished it. No distortion of lower symmetry was looked for, except any that an order of spins or orbitals brings, so the crystal may be unstable against one.", "In our tests the cohesive energies of 22 transition metals missed by 0.4 eV per atom on average, and a compound carries its elements' errors in proportion.", "In our tests the cohesive energies of Th to Cm missed by up to 1 eV per atom.", "The states at the Fermi level are averaged over about 0.1 eV.", "Our list of phases has no other structure of this formula, so none was compared.", "A partly filled 5f shell has several states in r²SCAN, and a calculation can end in one that is up to 0.1 eV per atom above the lowest, with another gap and another ranking of the magnetic orders. In our tests, r²SCAN's volumes for metals with moments on uranium, plutonium or americium ran from 6% too small to 15% too large.", "The moments on neptunium are the spins alone, without the orbital moment, which opposes the spin and is usually as large or larger. The real moments on neptunium, and their order, may be quite different, and in many such metals they vanish.", "Neptunium has no stable isotope, so this crystal is radioactive.", "DFT can miss strong correlation in the 5f bands of neptunium, so the real states at the Fermi level may be quite different.", "r²SCAN can give a metal moments that are too large, or that the real one lacks, and can choose the wrong order."], "structure": {"cell": {"a": 7}, "sites": [["Np", "4a", 0, 0, 0], ["Ni", "16e", 0.6243, 0.6243, 0.6243], ["Hg", "4c", 0.25, 0.25, 0.25]], "relaxed_in": "r²SCAN", "before_relaxation": {"source": "a calculated one from the Alexandria database", "space_group": "F-43m", "cell": {"a": 7.058}, "sites": [["Np", "4a", 0, 0, 0], ["Ni", "16e", 0.6245, 0.6245, 0.6245], ["Hg", "4c", 0.25, 0.25, 0.25]]}}, "values": {"formation_energy_eV_per_atom": -0.211, "energy_above_hull_meV_per_atom": 0, "cohesive_energy_eV_per_atom": 4.12, "band_gap_eV": 0.0, "states_at_fermi_level_per_eV_per_atom": 0.46, "unenhanced_sommerfeld_coefficient_mJ_per_K2_per_mol_of_atoms": 1.08, "density_g_per_cm3": 13.02, "volume_Å3_per_atom": 14.29, "magnetic_order": "antiferromagnetic", "kind_of_order_is_decided_in_this_method": true, "net_moment_μB_per_formula_unit": 0.0, "formation_energy_with_spin_orbit_eV_per_atom": -0.236, "band_gap_with_spin_orbit_eV": 0.0, "states_at_fermi_level_with_spin_orbit_per_eV_per_atom": 0.48, "dimensions_of_bonding": 3, "is_polar": false, "nearest_neighbours_Å": {"Ni–Ni": 2.46, "Ni–Hg": 2.9, "Np–Ni": 2.9}, "neighbours": {"Np": "12 Ni at 2.90 Å and 4 Hg at 3.03 Å", "Ni": "6 Ni (3 at 2.46 and 3 at 2.49 Å), 3 Hg at 2.90 Å and 3 Np at 2.90 Å [icosahedron]", "Hg": "12 Ni at 2.90 Å and 4 Np at 3.03 Å"}, "lowest_mixture_of_other_formulas": [{"formula": "NpNi5", "space_group": "P6/mmm", "share_of_atoms": 0.8, "formation_energy_eV_per_atom": -0.22, "structure_is_from": "the Materials Project"}, {"formula": "NpHg2", "space_group": "P6/mmm", "share_of_atoms": 0.1, "formation_energy_eV_per_atom": -0.318, "structure_is_by_analogy": true}, {"formula": "Hg", "share_of_atoms": 0.1}], "energy_above_that_mixture_meV_per_atom": -4}, "notes_on_the_results": {"notes": ["The values with spin–orbit coupling rest on a further run, with no atom moved and the spins started along c. All the others leave it out. With Pa to Cm we haven't tested the coupling's effect on the formation energy against measurement, and it can differ much between functionals and between programs. The coupling's change in the states at the Fermi level is only rough, above all near a band's edge, since its tetrahedra aren't corrected for the bands' curvature.", "The hull is built from a list of measured and predicted phases of these elements, in the same method. Most of those were relaxed by a learned potential and then loosely by DFT, which in a few left the potential's cell as it was. Where a further search of such a phase's structure and magnetic order ended lower and lowers the hull, that result counts.", "The formation energy is relative to α-Np, ferromagnetic fcc Ni and solid Hg.", "The relaxed crystal is itself among the listed phases, one from our own calculations."]}, "run_times": {"relaxation_and_ground_state": ["The learned potential PET-OMat, first guess at the structure, which DFT may not use (6 atoms): 9 s on 4 vCPUs (AMD EPYC).", "r²SCAN single point, 7 runs (spin-polarised): from 20 s (6 atoms, 5×5×5 k-mesh) to 3.0 min (12 atoms, 256 k-points, light settings) on 4 vCPUs (Intel Xeon), summing to 7.6 min.", "r²SCAN single point, 2 runs (spin-polarised): 73 s (24 atoms, 128 k-points, light settings) and 2.1 min (12 atoms, 512 k-points) on 16 vCPUs (Intel Xeon).", "r²SCAN relaxation (6 atoms, 432 k-points, spin-polarised, 5 steps): 79 s on 4 vCPUs (Intel Xeon).", "r²SCAN single point with band energies (12 atoms, 512 k-points, bands at 150 k-points, spin-polarised): 2.3 min on 16 vCPUs (Intel Xeon).", "r²SCAN single point with density of states (12 atoms, 108 k-points, 864-point k-mesh for the density of states, spin-polarised): 60 s on 16 vCPUs (Intel Xeon).", "r²SCAN+SOC single point with density of states (12 atoms, 108 k-points, 864-point k-mesh for the density of states): 9.1 min on 16 vCPUs (Intel Xeon).", "Together these used 4.8 vCPU-hours."]}}